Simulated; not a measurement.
{"formula": "K2GeSeS2", "space_group": "P-1", "property": "electric field gradients and quadrupole couplings", "method": {"name": "r²SCAN+rVV10", "program": "dft", "known_error": "In our tests on 74 crystals, 83 quadrupole couplings of various elements lay typically 10% from the measured ones, and within 25% four times in five, though small ones can be far off."}, "notes": ["The gradients are for atoms at rest. Vzz is the tensor's principal value of largest size. A coupling is the size of eQVzz/h, for the isotope's tabulated quadrupole moment Q (Stone, IAEA, INDC(NDS)-0833, 2021). A site's number counts its element's sites in the structure's order.", "The remaining notes are on the crystal's structure and ground state.", "The gap in r²SCAN+rVV10 is typically 20 to 30% too narrow, by our tests."], "caution": "Some of these results are doubtful; see the notes after them.", "values": {"sites": {"K1": {"Vzz_1e21_V_per_m2": 1.12, "asymmetry": 0.55, "Vzz_axis": "at 58° to its shortest bond (to S)", "isotope": "39K", "quadrupole_coupling_size_MHz": 1.64, "highest_NQR_line_MHz": 0.858}, "K2": {"Vzz_1e21_V_per_m2": 1.18, "asymmetry": 0.93, "Vzz_axis": "at 54° to its shortest bond (to S)", "isotope": "39K", "quadrupole_coupling_size_MHz": 1.72, "highest_NQR_line_MHz": 0.979}, "Ge": {"Vzz_1e21_V_per_m2": -8.33, "asymmetry": 0.85, "isotope": "73Ge", "quadrupole_coupling_size_MHz": 39.5, "highest_NQR_line_MHz": 6.18}, "Se": {"Vzz_1e21_V_per_m2": 39.3, "asymmetry": 0.12}, "S1": {"Vzz_1e21_V_per_m2": -14.7, "asymmetry": 0.52, "isotope": "33S", "quadrupole_coupling_size_MHz": 24.6, "highest_NQR_line_MHz": 12.9}, "S2": {"Vzz_1e21_V_per_m2": 16.8, "asymmetry": 0.1, "isotope": "33S", "quadrupole_coupling_size_MHz": 28.2, "highest_NQR_line_MHz": 14.1}}}, "structure": {"cell": {"a": 6.68, "b": 7.276, "c": 8.187, "alpha": 74.66, "beta": 71.65, "gamma": 67.2}, "sites": [["K", "2i", 0.0938, 0.1881, 0.1327], ["K", "2i", 0.3631, 0.5442, 0.301], ["Ge", "2i", 0.365, 0.0553, 0.6854], ["Se", "2i", 0.1549, 0.3838, 0.7194], ["S", "2i", 0.2847, 0.9527, 0.4766], ["S", "2i", 0.3751, 0.8242, 0.914]], "relaxed_in": "r²SCAN+rVV10", "starting_structure": "a calculated one from the Open Quantum Materials Database"}, "ground_state": {"method": "r²SCAN+rVV10", "program": "dft", "energy_above_hull_meV_per_atom": 2, "magnetic_order": "none"}, "notes_on_the_results": {"notes": ["Where the asymmetry is near 1, Vzz's sign and axis say little."]}, "run_times": {"this_property": ["r²SCAN+rVV10 single point with electric field gradients (12 atoms, 120 k-points): 17 s on 16 vCPUs (Intel Xeon)."]}}